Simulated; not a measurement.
{"formula": "PdSe2", "space_group": "Pa-3", "property": "phonon-limited electrical resistivity", "method": {"name": "Harmonic phonons and their coupling to the electrons by linear response in r²SCAN, without spin–orbit coupling, and then the Boltzmann equation, whose result our own script scales to the converged plasma energy", "program": "dft", "known_error": "In our tests it gave 0.35 to 1.6 times the measured resistivities of 37 compounds, and typically 0.85 times."}, "notes": ["The mesh of phonons stands for a supercell 12 Å wide. The electrons' smearing of 0.4 eV, with which the phonons were calculated, can hide a weak charge-density wave. For the sums over the Fermi surface, the phonons and their coupling were interpolated onto a much denser mesh.", "The wire is a square one along an edge of the cubic cell, whose walls scatter every electron diffusely. Wires in other directions may differ: in our two tests on cubic metals, they gave up to 7% more in NiAl, and about twice as much in ReO₃.", "Spin fluctuations are left out, and if they are strong here they would add to the resistivity.", "In our tests on 20 superconductors, λ in r²SCAN was typically 1.5 times the value inferred from experiment."], "caution": "Some of these results are doubtful; see the notes after them.", "values": {"resistivity_300K_microohm_cm": 70, "resistivity_rise_300K_percent_per_K": 0.35, "resistivity_77K_microohm_cm": 13, "resistivity_of_8nm_wire_along_best_of_three_axes_300K_microohm_cm": 93, "current_weighted_mean_free_path_300K_nm": 3.8, "drude_lifetime_300K_fs": 5.6, "electronic_thermal_conductivity_by_wiedemann_franz_300K_W_per_m_K": 10, "plasma_energy_eV": 3.5, "root_mean_square_fermi_speed_1e6_m_per_s": 0.39, "states_of_both_spins_at_fermi_level_per_eV_per_atom": 0.62, "electron_phonon_coupling_lambda": 0.84, "transport_electron_phonon_coupling": 0.82, "phonon_energy_below_which_half_of_the_transport_coupling_lies_meV": 12, "phonon_energy_below_which_half_of_the_resistivity_at_77K_lies_meV": 11}, "structure": {"cell": {"a": 6.237}, "sites": [["Pd", "4a", 0, 0, 0], ["Se", "8c", 0.3893, 0.3893, 0.3893]], "relaxed_in": "r²SCAN", "starting_structure": "a calculated one from the Materials Cloud three-dimensional crystals database, as copied in the data set Massive Atomic Diversity"}, "ground_state": {"method": "r²SCAN", "program": "dft", "energy_above_hull_meV_per_atom": 43, "magnetic_order": "none"}, "notes_on_the_results": {"notes": ["In μΩ cm, the resistivity is 1207 times the transport coupling, λ_tr, over the square of the plasma energy in eV, times 0.97 for how fully 300 K excites the phonons, and times 0.90 for the rest: the current favours the states that scatter least, and the bands change within kT of the Fermi level. The rise with temperature and the value at 77 K are by Ziman's formula, which at 77 K lay 10 to 80% above the full Boltzmann equation in our tests.", "The mean free path isn't scaled to the converged plasma energy, and its convergence with the mesh for the Fermi surface wasn't checked. With an eighth of the points on the mesh for the Fermi surface, the resistivity comes out within 1%, and the wire's differs by 1%. The full mesh's density of states is within 3% of the converged one. The phonons' own mesh wasn't refined.", "The remaining notes are on the crystal's structure and ground state.", "The crystal lies 43 meV per atom above another structure of this formula, a measured one (COD 1539273) in space group Pbca."]}, "run_times": {"this_property": ["r²SCAN single point, 2 runs (12 atoms): 8 s (54 k-points) and 15 s (432 k-points) on 4 vCPUs (AMD EPYC).", "r²SCAN relaxation (12 atoms, 250 k-points, 2 steps): 7 s on 16 vCPUs (AMD EPYC).", "r²SCAN DFPT electron–phonon coupling with its ground state, Boltzmann resistivity and Eliashberg equations (12 atoms, 6×6×6 k-mesh, 2×2×2 q-mesh, 14×14×14 fine k- and q-mesh): 10 min on 60 vCPUs (Intel Xeon).", "Together these used 10 vCPU-hours."]}}